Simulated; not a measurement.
{"formula": "BaAl2O(BO3)2", "space_group": "R32", "property": "point defect", "of": {"defect": "N on O's site", "site": ["O", "18f", 0.0269, 0.5748, 0.9328]}, "method": {"name": "HSE06 supercell at one k-point, with the atoms held where r²SCAN left them after a search in PBEsol, and corrected for its size", "program": "VASP 6.6.1, with our DFT code for the band gap and the permittivities, and pydefect 0.10.1 for the correction", "known_error": "Only two deep acceptors' levels were checked, which were 0.06 and 0.13 eV deeper than measured."}, "notes": ["Charges from +1 to −1 were calculated, in a supercell of 48 atoms whose images lie 10.0 Å apart. There, at one mean-value k-point, away from Γ, VASP relaxed eleven defect structures with PBEsol, and then, with r²SCAN, the best at each charge that the defect held. A relaxation stops, often at its first step in the second functional, once it is predicted to gain under 4 meV more in the first or 8 meV in the second, and that gain is counted. One that runs out of steps may have up to 50 meV left. The size correction (after Kumagai and Oba) uses a static permittivity of 4.9 to 6.2 by axis. Of two sites it is on the one that is lowest at a charge of −1, by 1.45 eV in PBEsol. Its other charges were started only there, and on another site its levels may differ.", "Each charge's spin was chosen at a k-point that splits degenerate levels, and in PBEsol unless another came close there, so a higher one may be the true one. Only the nearest neighbours are listed, so longer bonds may be left out.", "The remaining notes are on the crystal's structure and ground state.", "The gap in r²SCAN is typically 20 to 30% too narrow, by our tests."], "caution": "Some of these results are doubtful; see the notes after them.", "structure": {"cell": {"a": 5.022, "c": 24.519}, "sites": [["Ba", "3a", 0, 0, 0], ["Al", "6c", 0, 0, 0.4315], ["B", "6c", 0, 0, 0.2632], ["O", "3b", 0, 0, 0.5], ["O", "18f", 0.0269, 0.5748, 0.9328]], "relaxed_in": "r²SCAN", "starting_structure": "a calculated one from the Materials Project"}, "values": {"host_band_gap_eV": 6.39, "stable_charges": [1, 0, -1], "transition_levels": [{"charges": "+1/0", "above_valence_band_eV": 0.85, "below_conduction_band_eV": 5.54}, {"charges": "0/-1", "above_valence_band_eV": 3.1, "below_conduction_band_eV": 3.29}]}, "ground_state": {"method": "r²SCAN", "program": "our DFT code", "energy_above_hull_meV_per_atom": 18, "magnetic_order": "none"}, "notes_on_the_results": {"notes": ["VASP then ran HSE06 on three of the defect's structures and on the perfect cell, with the atoms held. Those are the states that were stable in r²SCAN or might become so, and the hybrid hasn't tested any other charge. The valence-band top is the perfect cell's highest level, moved by r²SCAN's step from its k-point to the true top, and the gap of 6.4 eV is HSE06's by our DFT code.", "As the Fermi level rises through the gap, the defect's charge goes from +1 to 0, then −1. (+1/0) lies 0.85 eV above the valence-band top and 5.54 eV below the conduction-band bottom. (0/−1) lies 3.10 eV above the valence-band top and 3.29 eV below the conduction-band bottom.", "Counting from the valence-band top, the study from r²SCAN's energies, in the same gap, has (+1/0) at 0.96 eV; (0/−1) at 3.17 eV.", "At a charge of −1, it has 1 B at 1.38 Å and 1 Al at 1.77 Å, where O had 1 B at 1.37 Å and 1 Al at 1.77 Å, and lies 0.3 Å off the site. At a charge of 0, with one unpaired electron and 79% of the atoms' spin on one N, it has 1 B at 1.41 Å and 1 Al at 1.84 Å, where O had 1 B at 1.37 Å and 1 Al at 1.77 Å. At a charge of +1, with two unpaired electrons and 75% of the atoms' spin on one N, it has 1 B at 1.48 Å and 1 Al at 1.90 Å, where O had 1 B at 1.37 Å and 1 Al at 1.77 Å, and lies 0.5 Å off the site.", "In the study in r²SCAN, the last hole at a charge of +1 is bound hardly more deeply, if at all, than one that traps itself in the perfect crystal, which gains 1.17 eV with its self-interaction avoided. So it may belong or pass to the host, and that charge may not be stable. HSE06 often makes so wide a gap too narrow, by a few tenths of an eV or, in the widest, by over 2 eV, so levels may lie further from one edge or both than is given, and one just inside the true gap may be missed."]}, "run_times": {"this_property": ["Our DFT code, r²SCAN single point (12 atoms, 64 k-points): 7 s on 4 vCPUs (AMD EPYC).", "Our DFT code, HSE06 single point with band energies (12 atoms, 32 k-points, bands at 1 k-point): 22 s on 16 vCPUs (AMD EPYC).", "Our DFT code, r²SCAN single point with band energies (12 atoms, 108 k-points, bands at 4 k-points): 10 s on 4 vCPUs (AMD EPYC).", "Our DFT code, r²SCAN DFPT Γ-point phonons, permittivity and Born charges with their ground state (12 atoms, 64 k-points, further k-points of its own for the field's response): 19 s on 16 vCPUs (AMD EPYC).", "pydefect, finite-size charge corrections, 12 runs: 1 to 3 s each on 4 vCPUs, summing to 28 s.", "Its runs, timed or not, include those on the perfect crystal, and the semilocal search for the defect's structures."]}}